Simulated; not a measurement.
{"formula": "Au6AlGe", "space_group": "I4/mmm", "property": "Bader charges", "method": {"name": "r²SCAN, with Bader's analysis of the density", "program": "our DFT code", "known_error": "In our tests on over 100 crystals, our DFT code's and VASP's mean charges of an element differed by 0.01 e in the median, and by about 0.3 e at most, in perchlorates, where our DFT code's match a calculation with all the electrons."}, "notes": ["Sites are numbered by element in the order of the structure's list, and are given only where an element's atoms differ by 0.05 e or more.", "A Bader charge is not an oxidation state: in a salt it's usually smaller, and in an alloy it also counts how the atoms share the space.", "Our own script averages the atoms' charges, and gives any maximum of the density on a bond between two like atoms of a non-metal or metalloid to those atoms.", "Electrons between the atoms, as in an electride, count as an atom's unless the density has a maximum there.", "The values leave out spin–orbit coupling."], "values": {"mean_charges_e": {"Au": -0.39, "Al": 1.79, "Ge": 0.53}, "charges_of_unlike_sites_e": {"Au1": -0.3, "Au2": -0.43}, "mean_basin_volumes_Å3": {"Au": 19.6, "Al": 7.8, "Ge": 14.9}}, "structure": {"cell": {"a": 5.014, "c": 11.169}, "sites": [["Au", "4e", 0, 0, 0.2411], ["Au", "8g", 0, 0.5, 0.1225], ["Al", "2a", 0, 0, 0], ["Ge", "2b", 0, 0, 0.5]], "relaxed_in": "r²SCAN", "starting_structure": "a calculated one from the Alexandria database"}, "ground_state": {"method": "r²SCAN", "program": "our DFT code", "energy_above_hull_meV_per_atom": 92, "magnetic_order": "none"}, "run_times": {"this_property": ["Our DFT code, r²SCAN single point with Bader charges (8 atoms, 600 k-points): 19 s on 4 vCPUs (AMD EPYC)."]}}